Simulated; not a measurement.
{"formula": "Mg5Rh6Ga", "space_group": "Immm", "property": "Bader charges", "method": {"name": "r²SCAN, with Bader's analysis of the density", "program": "our DFT code", "known_error": "In our tests on over 100 crystals, our DFT code's and VASP's mean charges of an element differed by 0.01 e in the median, and by about 0.3 e at most, in perchlorates, where our DFT code's match a calculation with all the electrons."}, "notes": ["Sites are numbered by element in the order of the structure's list, and are given only where an element's atoms differ by 0.05 e or more.", "A Bader charge is not an oxidation state: in a salt it's usually smaller, and in an alloy it also counts how the atoms share the space.", "Our own script averages the atoms' charges, and gives any maximum of the density on a bond between two like atoms of a non-metal or metalloid to those atoms.", "Electrons between the atoms, as in an electride, count as an atom's unless the density has a maximum there."], "values": {"mean_charges_e": {"Mg": 1.59, "Rh": -1.4, "Ga": 0.47}, "charges_of_unlike_sites_e": {"Rh1": -1.25, "Rh2": -1.48}, "mean_basin_volumes_Å3": {"Mg": 5.1, "Rh": 22.7, "Ga": 12.0}}, "structure": {"cell": {"a": 4.34, "b": 6.151, "c": 13.014}, "sites": [["Mg", "2a", 0, 0, 0], ["Mg", "4i", 0, 0, 0.3287], ["Mg", "4j", 0.5, 0, 0.1652], ["Rh", "4h", 0, 0.2371, 0.5], ["Rh", "8l", 0, 0.2565, 0.1625], ["Ga", "2d", 0.5, 0, 0.5]], "relaxed_in": "r²SCAN", "starting_structure": "a calculated one from the Alexandria database"}, "ground_state": {"method": "r²SCAN", "program": "our DFT code", "energy_above_hull_meV_per_atom": 0, "magnetic_order": "none"}, "run_times": {"this_property": ["Our DFT code, r²SCAN single point with Bader charges (12 atoms, 540 k-points): 10 s on 16 vCPUs (AMD EPYC)."]}}